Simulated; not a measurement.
{"formula": "Mn2Pd3Au4", "space_group": "C2/m", "property": "electric field gradients and quadrupole couplings", "method": {"name": "r²SCAN", "program": "our DFT code", "known_error": "These runs use our DFT code's usual PAW data, as the ground state did."}, "notes": ["The gradients are for atoms at rest. Vzz is the tensor's principal value of largest size. A coupling is the size of eQVzz/h, for the isotope's tabulated quadrupole moment Q (Stone, IAEA, INDC(NDS)-0833, 2021). A site's number counts its element's sites in the structure's order.", "Spin–orbit coupling is left out, which can move the gradients at and beside Au. In our tests it moved some heavy elements' by next to nothing, and Bi's in Bi₂Se₃ by over half.", "The gradients are those of the magnetic state, whose order, uneven filling of the orbitals or slight distortion can give a site a gradient or an asymmetry that the structure's symmetry forbids. Where it makes a site's atoms differ, the largest is given. An NQR line leaves out the hyperfine field of that order, which would split it.", "The remaining notes are on the crystal's structure and ground state.", "r²SCAN can give a metal moments that are too large, or that the real one lacks, and can choose the wrong order."], "caution": "Some of these results are doubtful; see the notes after them.", "structure": {"cell": {"a": 12.168, "b": 3.951, "c": 6.347, "beta": 108.86}, "sites": [["Mn", "4i", 0.3394, 0, 0.005], ["Pd", "2a", 0, 0, 0], ["Pd", "4i", 0.116, 0, 0.6826], ["Au", "4i", 0.2218, 0, 0.3186], ["Au", "4i", 0.4461, 0, 0.6689]], "relaxed_in": "r²SCAN", "starting_structure": "a calculated one from the Alexandria database"}, "values": {"sites": {"Mn": {"Vzz_1e21_V_per_m2": -1.16, "asymmetry": 0.45, "isotope": "55Mn", "quadrupole_coupling_size_MHz": 9.28, "highest_NQR_line_MHz": 2.68}, "Pd1": {"Vzz_1e21_V_per_m2": -4.93, "asymmetry": 0.12, "isotope": "105Pd", "quadrupole_coupling_size_MHz": 78.7, "highest_NQR_line_MHz": 23.5}, "Pd2": {"Vzz_1e21_V_per_m2": 3.16, "asymmetry": 0.83, "isotope": "105Pd", "quadrupole_coupling_size_MHz": 50.5, "highest_NQR_line_MHz": 13.7}, "Au1": {"Vzz_1e21_V_per_m2": -8.23, "asymmetry": 0.56, "Vzz_axis": "at 81° to its shortest bond (to Mn)", "isotope": "197Au", "quadrupole_coupling_size_MHz": 109, "highest_NQR_line_MHz": 57.2}, "Au2": {"Vzz_1e21_V_per_m2": -3.75, "asymmetry": 0.8, "Vzz_axis": "along b", "isotope": "197Au", "quadrupole_coupling_size_MHz": 49.6, "highest_NQR_line_MHz": 27.3}}}, "ground_state": {"method": "r²SCAN", "program": "our DFT code", "energy_above_hull_meV_per_atom": 34, "magnetic_order": "antiferromagnetic"}, "notes_on_the_results": {"notes": ["By Löwdin's projections in our DFT code, Au1's d orbitals hold 9.73 electrons, and dxy + dx²−y² − (dxz + dyz)/2 − dz² is 0.00, with z along the axis of Vzz; Au2's d orbitals hold 9.73 electrons, and dxy + dx²−y² − (dxz + dyz)/2 − dz² is −0.01, with z along the axis of Vzz. These counts move charge from anions to cations, so they compare only between sites with like neighbours, and to about 0.03 electron. A positive imbalance makes Vzz more positive, but uneven p orbitals, which aren't counted, often outweigh it.", "The gradient at Pd1 and Pd2 is what is left of large parts that cancel. In our repeats of gradients over 0.3 × 10²¹ V/m² that passed our other checks, our DFT code's and VASP's sizes differed by over a quarter at 3 of 36 sites of Pd.", "The gradient at Au1 and Au2 is less sure than the known error says. Those of linear gold(I) were 11 to 38% too small, and those of square-planar gold(III) up to 1.9 mm/s off, most of all where the measured one is near zero.", "At Mn, Pd1 and Pd2, a coarser mesh of k-points may change the gradient by up to a quarter, or by 0.04 × 10²¹ V/m² where it is small.", "Where the asymmetry is near 1, Vzz's sign and axis say little."]}, "run_times": {"this_property": ["Our DFT code, r²SCAN single point with electric field gradients (18 atoms, 735 k-points, spin-polarised): 2.4 min on 16 vCPUs (Intel Xeon).", "Our DFT code, r²SCAN single point with electric field gradients on a coarser k-mesh as a check (18 atoms, 320 k-points, spin-polarised): 2.9 min on 16 vCPUs (Intel Xeon).", "Our DFT code, r²SCAN single point (18 atoms, 320 k-points, spin-polarised): 3.0 min on 16 vCPUs (Intel Xeon).", "Together these used 2.2 vCPU-hours."]}}